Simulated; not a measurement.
{"formula": "Dy2Mo3O10(SeO3)2·H2O", "space_group": "P2_1/m", "property": "effective masses", "method": {"name": "r²SCAN without spin–orbit coupling or phonons, as the bare bands' conductivity masses, averaged over each edge's carriers at 300 K", "program": "Our DFT code and BoltzTraP2 26.3.1"}, "notes": ["A carrier's mass is the harmonic mean over directions.", "The distance to the next band is the least at one k-point, among the states within 0.1 eV of the edge.", "A density-of-states mass gives the effective density of states at 300 K, and can lie under the conductivity mass where a band isn't parabolic.", "Real 4f levels, which are left out, can lie within the gap, and then take the place of a band edge.", "Values are capped at 50 mₑ. A heavier mass is only rough, and the interpolation's noise can make it far too light.", "Coordinates of k are in the reciprocal axes of the conventional cell.", "The remaining notes are on the crystal's structure and ground state.", "Dy is calculated as trivalent, with its 4f electrons held in the core, so their moment and levels are left out. Its PAW file is pslibrary's, regenerated with an added f projector that was set by agreement with VASP.", "The gap in r²SCAN is typically 20 to 30% too narrow, by our tests."], "caution": "Some of these results are doubtful; see the notes after them.", "structure": {"cell": {"a": 6.762, "b": 7.196, "c": 14.148, "beta": 99.56}, "sites": [["Dy", "2e", 0.1172, 0.25, 0.0393], ["Dy", "2e", 0.7531, 0.25, 0.6228], ["Mo", "2e", 0.6332, 0.25, 0.1674], ["Mo", "4f", 0.2889, 0.0042, 0.6372], ["H", "4f", 0.2518, 0.1434, 0.8549], ["Se", "2e", 0.2452, 0.25, 0.3089], ["Se", "2e", 0.708, 0.25, 0.8841], ["O", "2e", 0.201, 0.25, 0.8866], ["O", "2e", 0.3021, 0.25, 0.1975], ["O", "2e", 0.4061, 0.25, 0.6308], ["O", "2e", 0.4788, 0.25, 0.0561], ["O", "2e", 0.7309, 0.25, 0.3239], ["O", "2e", 0.786, 0.25, 0.7776], ["O", "2e", 0.8744, 0.25, 0.1386], ["O", "4f", 0.0472, 0.0732, 0.6445], ["O", "4f", 0.1506, 0.5736, 0.0551], ["O", "4f", 0.2656, 0.5659, 0.5187], ["O", "4f", 0.3826, 0.061, 0.3566], ["O", "4f", 0.3764, 0.5057, 0.7857]], "relaxed_in": "r²SCAN", "starting_structure": "a measured one from the Crystallography Open Database"}, "values": {"electron_mass_mₑ": 2.0, "electron_masses_by_direction_mₑ": {"along b": 0.68, "along a": 28, "normal to the ab plane": "over 50"}, "electron_density_of_states_mass_mₑ": 6.6, "effective_density_of_conduction_states_at_300_K_per_cm3": 4.3e+20, "conduction_bottom_at": "zone-boundary point k = (0.5, 0.5, 0)", "distance_to_the_next_conduction_band_eV": 0.0, "hole_mass_mₑ": 4.7, "hole_masses_by_direction_mₑ": {"along a": 2.8, "along b": 3.7, "normal to the ab plane": "over 50"}, "hole_density_of_states_mass_mₑ": 4.2, "effective_density_of_valence_states_at_300_K_per_cm3": 2.1e+20, "valence_top_at": "zone-boundary point k = (0.5, 0, 0)", "distance_to_the_next_valence_band_eV": 0.14}, "ground_state": {"method": "r²SCAN", "program": "our DFT code", "energy_above_hull_meV_per_atom": 0, "magnetic_order_without_4f_moments": "none"}, "notes_on_the_results": {"notes": ["Electrons, whose edge lies at the zone-boundary point k = (0.5, 0.5, 0): 0.68 mₑ along b, 27.6 along a and over 2800 normal to the ab plane, with a harmonic mean of 1.99. Their density-of-states mass, with all bands and valleys, is 6.61 mₑ. Two bands meet at the edge, to within 5 meV.", "Holes, whose edge lies at the zone-boundary point k = (0.5, 0, 0): 2.80 mₑ along a, 3.70 along b and 210 normal to the ab plane, with a harmonic mean of 4.75. Their density-of-states mass, with all bands and valleys, is 4.17 mₑ. At the edge's own wavevector, the next band lies 0.39 eV lower. Among the states within 0.1 eV of the edge, that vertical distance falls to about 0.14 eV."], "on_the_method": {"known_error": "We have no test on bands as narrow as its holes', whose masses depend strongly on the functional, and whose real carriers often hop as small polarons."}}, "run_times": {"this_property": ["Our DFT code, r²SCAN single point with band energies, 6 runs (52 atoms, 18 k-points): from 14 s (bands at 2 k-points) to 3.0 min (bands at 320 k-points) on 16 vCPUs (AMD EPYC), summing to 9.8 min.", "BoltzTraP2, band interpolation and Boltzmann transport (52 atoms, 6 bands, 447 irreducible k-points): 3 s on 4 vCPUs (AMD EPYC).", "Together these used 2.6 vCPU-hours."]}}